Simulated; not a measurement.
{"material": "amorphous Ta₀.₇Dy₀.₃O₂.₂ on 4H-SiC", "family": "amorphous insulators on GaN and silicon carbide", "design": {"channel": "4H-SiC", "host": "Ta", "guest": "Dy", "share": 0.3, "nitrogen": 0}, "what": "one cell of amorphous Ta₀.₇Dy₀.₃O₂.₂", "formula": "Dy9Ta21O66", "method": "Quenched from the melt with the learned potential PET-MAD, which also gave the vibrations, and relaxed with its cell in r²SCAN (our DFT code). The gap with vibrations is from one snapshot, so its difference from the gap at rest is noisy. A gap is at Γ. It passes over one filled level for every 20 anions, and up to as many empty ones that are spread over fewer than ten atoms. The optical permittivity is from r²SCAN in VASP.", "check_against_measurements": {"summary": "Barriers for holes were compared with 18 photoemission values from three groups, mostly of simple oxides on GaN. A change of insulator within one group's values was 0.63 eV off, against 1.03 eV for predicting no change, but among the metal oxides alone it was hardly better than predicting no change. Barriers for electrons failed the same check (1.6 eV off, no better than no change), and oxynitrides, the interface's own dipole and the other properties are unchecked.", "properties": {"barrier for holes": {"bar": "missed, with an error in a change of 0.63 eV, where 0.5 was allowed and predicting no change gives 1.03", "least_change_taken_as_resolved": "0.65 eV"}}, "failed": {"barrier for electrons": "an error in a change of 1.63 eV, against a bar of 0.50 and 1.60 for predicting no change"}}, "known_limit": "Against 12 measured cases on GaN and SiC, ten of this method's conduction edges were within about 0.8 eV, as often high as low. MgO's was about 3 eV too low, and that of an oxide of Al and Ti 1.5 eV too high. So a change in the barrier for electrons between insulators was no better than predicting none. Where our DFT code holds a lanthanide's 4f shell in the core, it uses pslibrary's PAW files with an added f projector. That projector was set by agreement with VASP, so a repeat in VASP isn't wholly independent.", "caveats": ["The learned potential treated Dy as Y. DFT has Dy with its 4f shell in the core, so the edges leave out any 4f levels.", "By our own rule, a cell is partly crystallised if its cations' strongest Bragg peak is over half a perfect crystal's. Glassy ones have 0.15 to 0.4 of it, and some lie between.", "The hybrid's gaps of these glasses can miss those of real films by about 2 eV either way. Silica's is 9.9 eV against a measured 8.9 (Afanas'ev and Stesmans, 2000), and MgO's barriers on GaN are 2.3 eV for holes and 0.1 for electrons, against a measured 1.2 and 2.8 (Supardan and colleagues, 2019)."], "quench_ps": 14.1, "partly_crystallised": false, "density_g_cm3": 8.078, "optical_permittivity_zz": 4.17, "gap_ev": {"r2scan": 4.192, "hse06": 5.273, "dielectric_dependent_pbe0": 5.947, "dielectric_dependent_pbe0_with_vibrations": 5.56}, "cations": {"Dy": {"anions_around": 7.667, "median_bond_angstrom": 2.37}, "Ta": {"anions_around": 6.0, "median_bond_angstrom": 1.981}}, "largest_force_left_ev_angstrom": 0.132, "structure_from_learned_potential": {"lattice_angstrom": [[10.96, 0.0, 0.0], [0.0, 10.96, 0.0], [0.0, 0.0, 10.96]], "sites_fractional": [["Dy", 0.7541, 0.2912, 0.7606], ["O", 0.9578, 0.5736, 0.4776], ["O", 0.9944, 0.0859, 0.6777], ["O", 0.6055, 0.2863, 0.3006], ["Ta", 0.4575, 0.2623, 0.2305], ["Ta", 0.9791, 0.9767, 0.8189], ["Ta", 0.3115, 0.4948, 0.4625], ["Ta", 0.5161, 0.4725, 0.9548], ["O", 0.5488, 0.9762, 0.7907], ["O", 0.2444, 0.5035, 0.0925], ["O", 0.0656, 0.1066, 0.8982], ["Ta", 0.822, 0.0099, 0.123], ["O", 0.5575, 0.8263, 0.2722], ["O", 0.2198, 0.0819, 0.6302], ["O", 0.2735, 0.6846, 0.8312], ["Ta", 0.2002, 0.7481, 0.686], ["Ta", 0.8429, 0.4511, 0.0369], ["O", 0.0863, 0.8521, 0.7942], ["Dy", 0.5641, 0.2237, 0.5072], ["O", 0.996, 0.367, 0.651], ["O", 0.7924, 0.3793, 0.1846], ["O", 0.938, 0.1394, 0.0908], ["O", 0.2939, 0.4631, 0.6442], ["O", 0.8563, 0.7092, 0.6515], ["O", 0.6901, 0.4449, 0.9509], ["Dy", 0.1366, 0.564, 0.9371], ["O", 0.6088, 0.3656, 0.6562], ["O", 0.9626, 0.962, 0.2287], ["Ta", 0.372, 0.5765, 0.1838], ["Dy", 0.4549, 0.7823, 0.8589], ["Dy", 0.5078, 0.7892, 0.4805], ["O", 0.8875, 0.312, 0.9232], ["O", 0.5064, 0.0042, 0.566], ["O", 0.4177, 0.4084, 0.8349], ["Dy", 0.3993, 0.9495, 0.2023], ["Dy", 0.1315, 0.3899, 0.2547], ["O", 0.5668, 0.5794, 0.7989], ["Ta", 0.2223, 0.7421, 0.3534], ["O", 0.4411, 0.6204, 0.006], ["O", 0.0549, 0.7152, 0.0525], ["Ta", 0.9515, 0.5299, 0.6363], ["O", 0.7847, 0.8277, 0.1511], ["O", 0.4071, 0.2168, 0.6448], ["O", 0.7698, 0.286, 0.4657], ["O", 0.1315, 0.0901, 0.3894], ["O", 0.3515, 0.4017, 0.2813], ["Ta", 0.3816, 0.0545, 0.6887], ["O", 0.47, 0.6172, 0.5872], ["O", 0.1422, 0.3516, 0.8693], ["O", 0.015, 0.4177, 0.0819], ["O", 0.7483, 0.7371, 0.9064], ["O", 0.9179, 0.9754, 0.4732], ["Ta", 0.8937, 0.7353, 0.0253], ["O", 0.4108, 0.142, 0.3377], ["Ta", 0.5276, 0.0786, 0.9459], ["Ta", 0.0661, 0.0158, 0.5324], ["O", 0.2084, 0.992, 0.1687], ["O", 0.4553, 0.4014, 0.494], ["O", 0.6081, 0.2123, 0.8805], ["O", 0.915, 0.9141, 0.9779], ["O", 0.9783, 0.2509, 0.3029], ["O", 0.8083, 0.6106, 0.1272], ["O", 0.405, 0.6251, 0.3626], ["O", 0.1074, 0.8544, 0.5681], ["O", 0.3343, 0.8685, 0.395], ["Ta", 0.7254, 0.666, 0.7565], ["O", 0.3037, 0.7392, 0.1869], ["Ta", 0.6685, 0.7038, 0.2286], ["Dy", 0.1858, 0.2948, 0.6588], ["Ta", 0.0813, 0.0828, 0.2224], ["O", 0.1997, 0.5658, 0.317], ["Ta", 0.6755, 0.9659, 0.6552], ["O", 0.0814, 0.6096, 0.722], ["O", 0.236, 0.6654, 0.5274], ["O", 0.3683, 0.0927, 0.8573], ["Ta", 0.4735, 0.4688, 0.6709], ["O", 0.155, 0.2287, 0.1246], ["O", 0.9191, 0.579, 0.9286], ["Ta", 0.8061, 0.2562, 0.3089], ["O", 0.3387, 0.8604, 0.6922], ["O", 0.1895, 0.3706, 0.459], ["O", 0.7542, 0.0969, 0.259], ["O", 0.6895, 0.0298, 0.0177], ["O", 0.4653, 0.1347, 0.1051], ["O", 0.5601, 0.5784, 0.1893], ["Dy", 0.8892, 0.7761, 0.4572], ["O", 0.4656, 0.9087, 0.0103], ["O", 0.8188, 0.9425, 0.7552], ["Ta", 0.053, 0.2591, 0.9805], ["O", 0.6117, 0.7807, 0.6953], ["O", 0.064, 0.7832, 0.3446], ["O", 0.7, 0.882, 0.5094], ["O", 0.7025, 0.1338, 0.6401], ["O", 0.7932, 0.5005, 0.7178], ["O", 0.7254, 0.6753, 0.3797], ["O", 0.4656, 0.3776, 0.0833]]}, "structure_after_r2scan": {"lattice_angstrom": [[10.774, -0.131, 0.372], [-0.131, 10.897, -0.067], [0.372, -0.067, 11.078]], "sites_fractional": [["Dy", 0.7902, 0.2752, 0.7315], ["O", 0.959, 0.5028, 0.4319], ["O", 0.9914, 0.1193, 0.6782], ["O", 0.5868, 0.2868, 0.2935], ["Ta", 0.4381, 0.265, 0.2274], ["Ta", 0.9636, 0.9931, 0.8149], ["Ta", 0.3158, 0.487, 0.4782], ["Ta", 0.5211, 0.5013, 0.9743], ["O", 0.5452, 0.9774, 0.7873], ["O", 0.201, 0.5137, 0.1494], ["O", 0.068, 0.1114, 0.8912], ["Ta", 0.8182, 0.0023, 0.1298], ["O", 0.5693, 0.8334, 0.2469], ["O", 0.2181, 0.0807, 0.6492], ["O", 0.2545, 0.6784, 0.8183], ["Ta", 0.2, 0.7543, 0.6823], ["Ta", 0.8473, 0.4388, 0.0172], ["O", 0.0662, 0.8727, 0.7502], ["Dy", 0.5646, 0.2157, 0.4969], ["O", 0.9815, 0.3746, 0.6602], ["O", 0.7855, 0.3907, 0.1784], ["O", 0.947, 0.1243, 0.0996], ["O", 0.2962, 0.462, 0.6557], ["O", 0.8295, 0.6794, 0.5839], ["O", 0.682, 0.4306, 0.957], ["Dy", 0.1625, 0.556, 0.9653], ["O", 0.6125, 0.3207, 0.6639], ["O", 0.934, 0.9663, 0.2655], ["Ta", 0.3575, 0.5694, 0.199], ["Dy", 0.4393, 0.7834, 0.866], ["Dy", 0.5235, 0.7707, 0.4611], ["O", 0.8954, 0.2943, 0.9222], ["O", 0.5087, 0.0279, 0.5777], ["O", 0.4391, 0.4199, 0.8523], ["Dy", 0.3984, 0.9526, 0.2051], ["Dy", 0.1, 0.4069, 0.2987], ["O", 0.5878, 0.6437, 0.8786], ["Ta", 0.2294, 0.7547, 0.3846], ["O", 0.3736, 0.6145, 0.0119], ["O", 0.0621, 0.7277, 0.0187], ["Ta", 0.9398, 0.528, 0.595], ["O", 0.8023, 0.8182, 0.1394], ["O", 0.3907, 0.2331, 0.6565], ["O", 0.749, 0.3123, 0.4502], ["O", 0.1074, 0.0965, 0.4088], ["O", 0.3317, 0.4012, 0.3004], ["Ta", 0.3812, 0.0605, 0.7098], ["O", 0.5551, 0.5662, 0.6575], ["O", 0.1588, 0.352, 0.8828], ["O", 0.0091, 0.4029, 0.0886], ["O", 0.8176, 0.7293, 0.8375], ["O", 0.9293, 0.9318, 0.5429], ["Ta", 0.8994, 0.7292, 0.9882], ["O", 0.3862, 0.1384, 0.3279], ["Ta", 0.5412, 0.0771, 0.9446], ["Ta", 0.0787, 0.0132, 0.5532], ["O", 0.1967, 0.9859, 0.1941], ["O", 0.4651, 0.4001, 0.4959], ["O", 0.6469, 0.1893, 0.8693], ["O", 0.9147, 0.92, 0.971], ["O", 0.9625, 0.2465, 0.3056], ["O", 0.7983, 0.6108, 0.0894], ["O", 0.4335, 0.6064, 0.3611], ["O", 0.1723, 0.8633, 0.537], ["O", 0.3693, 0.8711, 0.3926], ["Ta", 0.707, 0.654, 0.7238], ["O", 0.304, 0.7392, 0.2152], ["Ta", 0.6688, 0.7025, 0.2041], ["Dy", 0.1654, 0.2896, 0.6764], ["Ta", 0.0695, 0.0846, 0.2394], ["O", 0.2025, 0.5772, 0.3708], ["Ta", 0.676, 0.972, 0.6398], ["O", 0.0717, 0.6317, 0.6455], ["O", 0.3061, 0.6795, 0.5474], ["O", 0.3783, 0.1131, 0.8707], ["Ta", 0.4725, 0.4144, 0.6813], ["O", 0.1558, 0.2235, 0.1387], ["O", 0.9471, 0.5554, 0.9202], ["Ta", 0.7894, 0.2687, 0.2961], ["O", 0.329, 0.881, 0.7221], ["O", 0.1851, 0.3652, 0.4832], ["O", 0.7377, 0.1037, 0.256], ["O", 0.6859, 0.0204, 0.0339], ["O", 0.4676, 0.1483, 0.0965], ["O", 0.5498, 0.5937, 0.1408], ["Dy", 0.8727, 0.8006, 0.4135], ["O", 0.4589, 0.912, 0.0096], ["O", 0.7995, 0.9774, 0.7645], ["Ta", 0.064, 0.2551, 0.996], ["O", 0.6091, 0.7879, 0.6739], ["O", 0.0692, 0.7808, 0.351], ["O", 0.6938, 0.8951, 0.4835], ["O", 0.7288, 0.129, 0.5981], ["O", 0.7855, 0.4928, 0.7075], ["O", 0.7069, 0.6728, 0.3582], ["O", 0.4343, 0.4022, 0.099]]}, "run_times": ["r²SCAN and HSE06 on the channel's crystal in our DFT code (8 atoms): 8 s on 16 vCPUs (Intel Xeon).", "melt, quench and vibrations of the glass with PET-MAD, 6 runs (96 atoms): 2,187 to 2,338 s each on 4 vCPUs (AMD EPYC).", "r²SCAN relaxation of the glass in our DFT code, 6 runs (96 atoms): 128 to 1,449 s each on 16 vCPUs (AMD EPYC, Intel Xeon).", "levels of the glass in our DFT code, once with HSE06 and twice with dielectric-dependent PBE0, 6 runs (96 atoms): 197 to 603 s each on 16 vCPUs (AMD EPYC, Intel Xeon).", "melt and quench of the insulator on the channel with PET-MAD, 10 runs (276 atoms): 785 to 4,200 s each on 16 vCPUs (AMD EPYC, Intel Xeon).", "r²SCAN relaxation of the stack in our DFT code, 10 runs (372 atoms): 225 to 740 s each on 16 vCPUs (Intel Xeon)."]}